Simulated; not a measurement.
{"material": "NbRh3", "space_group": "Pm-3m (221)", "method": "Plane-wave PAW DFT in our DFT code, on a perfect, fully ordered crystal, which may really be disordered, or stable only at another pressure or temperature. The main method, r²SCAN, relaxed it at 0 K within its space group, and searched its primitive cell for a lower electronic or magnetic state. Its Fermi surface is in r²SCAN, PBEsol, LAK (the meta-GGA of Lebeda, Aschebrock and Kümmel), HSE06 and r²SCAN with spin–orbit coupling, all from that structure and any moments, with no further search. Spin–orbit coupling is left out unless it's named. The interpolated bands were cut into sheets at a row of energies, for a thermal mean at 295 K, and Chambers's formula was summed over the electrons' semiclassical orbits on them, without magnetic breakdown. Except in any section on phonons, the scattering isn't calculated. Every state is assumed to have either the same mean free path λ or the same relaxation time, whose size then cancels from the weak-field Hall coefficient.", "definitions": "The Hall tensor R is that of E = (R B) × J, and is negative for electrons. Its mean is a third of its trace. The Hall density is 1/|eR|, from that mean, and counts the carriers only for a single round pocket. ρλ is the resistivity times an equal path, and its mean is that of the mean conductivity. The Hall mobility is the size of the mean R over the mean resistivity, so in an anisotropic metal it mixes directions. It's left out where the anisotropy is extreme, or puts it above the mobility for every choice of axes. The ballistic conductance is per area of the named plane. x lies along a, y in the plane of a and b, and z at right angles to both.", "tests": "Our tests, as shares of a Hall tensor's largest component (or of 0.5e-10 m³/C, if that is more), for assumed scattering: in the main method, finer meshes and sheets moved about 4,000 metals' tensors at 0 K by a median 0.3%, about one in 100 by over 10%, and the worst by 56%. Our own sum over the triangles stands in for the orbits where the usual sheets failed, where ρλ differs over tenfold between directions, or where the tensors at 0 and 295 K lie very far apart. In PBEsol, VASP with BoltzTraP2 repeated 131 cells of up to 8 atoms within a median 2.5% for equal paths and 5% for equal times, though a tenth were over about 20% off, and the worst 73%. The finer settings moved the mean transverse magnetoresistance at 100 T nm by a median 0.3% of itself and up to 20%, where it's over 0.001%. HSE06's k-mesh is twice as coarse as the others', and neither it nor the phonons' meshes were tested.", "lab_check": "Our Hall coefficients missed their lab check, which was fixed beforehand for equal paths. In 15 nonmagnetic compounds at room temperature, two of them silicides and none an aluminide, the main method's differed from the measured ones by a median 59%, with one sign wrong, and 5 of 14 elements' signs were wrong too. For equal times the compounds' differed by 57%, with no sign wrong. With the phonons' own scattering they differed by 39%, with no sign wrong, in the 14 that gave a value. Most of the measurements are of films or were read off figures, and three doubtful ones were left out. Other studies of three of our worst misses, which we looked for only afterwards, differ from those used by up to tenfold and lie nearer to ours, so these figures may overstate our errors up to twofold.", "series": ["The Nb–Rh system: Hall coefficients", "Crystals in Pm-3m with 3 Rh and 1 X in the primitive cell: Hall coefficients", "Crystals in Pm-3m with 1 Nb and 3 X in the primitive cell: Hall coefficients"], "doubts": ["Some of these results are doubtful; see the notes after them."], "with_the_phonons'_scattering": {"method": "The linearised Boltzmann equation was solved at 295 K, at each functional's own 0 K lattice and without spin–orbit coupling, with harmonic phonons and their couplings from density-functional perturbation theory. It leaves out thermal expansion, anharmonicity, defects and all other scattering. The mean free path is ρλ over the resistivity, averaged over three axes.", "by_method": {"r²SCAN": {"Hall_coefficient_1e-10_m3_C": 3.82, "resistivity_uohm_cm": 8.46, "mean_free_path_nm": 11.2, "Hall_mobility_cm2_V_s": 45.0, "cell_lengths_A": [3.867, 3.867, 3.867]}, "PBEsol": {"Hall_coefficient_1e-10_m3_C": 3.54, "resistivity_uohm_cm": 8.02, "mean_free_path_nm": 11.5, "Hall_mobility_cm2_V_s": 44.0, "cell_lengths_A": [3.846, 3.846, 3.846]}, "RPBE": {"Hall_coefficient_1e-10_m3_C": 3.75, "resistivity_uohm_cm": 9.61, "mean_free_path_nm": 9.82, "Hall_mobility_cm2_V_s": 39.0, "cell_lengths_A": [3.913, 3.913, 3.913]}}, "the_resistivity's_lab_check": "This method missed its lab check. At room temperature the main method differed from the measured phonon-limited resistivities of 10 compounds by a factor of 1.6 on average (7 too low). Studies of one compound can differ by 70%. It differed from 16 less certain values, most of which include defects' resistance, by a factor of 1.9 on average (15 too low)."}, "Hall_coefficient_at_295_K_for_assumed_scattering_1e-10_m3_C": {"r²SCAN": {"equal_mean_free_paths": 0.959, "equal_relaxation_times": 2.79}, "PBEsol": {"equal_mean_free_paths": 0.955, "equal_relaxation_times": 2.61}, "LAK": {"equal_mean_free_paths": 0.963, "equal_relaxation_times": 2.92}, "HSE06": {"equal_mean_free_paths": 1.1, "equal_relaxation_times": 3.12}, "r²SCAN with spin–orbit coupling": {"equal_mean_free_paths": 0.964, "equal_relaxation_times": 2.8}}, "its_mean_for_equal_paths": {"sign": "All 5 methods with a value have it positive, though they share that assumption.", "range_across_methods_1e-10_m3_C": 0.145, "as_percent_of_their_mean_size": 15.0}, "from_that_mean": {"r²SCAN": {"sign": "as of holes", "Hall_density_1e22_per_cm3": 6.51, "Hall_density_per_atom": 0.94, "Hall_mobility_for_each_nm_of_path_cm2_V_s": 1.02}, "PBEsol": {"sign": "as of holes", "Hall_density_1e22_per_cm3": 6.54, "Hall_density_per_atom": 0.945, "Hall_mobility_for_each_nm_of_path_cm2_V_s": 1.03}, "LAK": {"sign": "as of holes", "Hall_density_1e22_per_cm3": 6.48, "Hall_density_per_atom": 0.937, "Hall_mobility_for_each_nm_of_path_cm2_V_s": 1.01}, "HSE06": {"sign": "as of holes", "Hall_density_1e22_per_cm3": 5.65, "Hall_density_per_atom": 0.816, "Hall_mobility_for_each_nm_of_path_cm2_V_s": 1.03}, "r²SCAN with spin–orbit coupling": {"sign": "as of holes", "Hall_density_1e22_per_cm3": 6.47, "Hall_density_per_atom": 0.936, "Hall_mobility_for_each_nm_of_path_cm2_V_s": 1.01}}, "by_band_in_r²SCAN_for_equal_paths": {"about": "The bands near the Fermi level, upwards in energy, but for those with next to no part. Two that a screw axis sticks together on a face of the zone count as one.", "bands": [{"percent_of_the_conductivity": 6.8, "part_of_the_mean_Hall_coefficient_1e-10_m3_C": 0.448}, {"percent_of_the_conductivity": 7.6, "part_of_the_mean_Hall_coefficient_1e-10_m3_C": 0.469}, {"percent_of_the_conductivity": 12.5, "part_of_the_mean_Hall_coefficient_1e-10_m3_C": 0.611}, {"percent_of_the_conductivity": 27.5, "part_of_the_mean_Hall_coefficient_1e-10_m3_C": 0.935}, {"percent_of_the_conductivity": 45.6, "part_of_the_mean_Hall_coefficient_1e-10_m3_C": -1.5}]}, "magnetoresistance": {"about": "The rise of the resistivity in a field, in % and to no finer than 0.001, for equal paths. It depends only on the field times the path. A mean is over fields and currents along x, y and z. These values have no lab check.", "transverse_mean": {"r²SCAN": {"100 T nm": 0.31, "1000 T nm": 20.0}, "PBEsol": {"100 T nm": 0.33, "1000 T nm": 21.0}, "LAK": {"100 T nm": 0.3, "1000 T nm": 20.0}, "HSE06": {"100 T nm": 0.28, "1000 T nm": 21.0}, "r²SCAN with spin–orbit coupling": {"100 T nm": 0.29, "1000 T nm": 20.0}}, "longitudinal_mean": {"r²SCAN": {"100 T nm": 0.057, "1000 T nm": 1.2}, "PBEsol": {"100 T nm": 0.068, "1000 T nm": 1.7}, "LAK": {"100 T nm": 0.049, "1000 T nm": 0.98}, "HSE06": {"100 T nm": 0.019, "1000 T nm": 0.35}, "r²SCAN with spin–orbit coupling": {"100 T nm": 0.041, "1000 T nm": 1.1}}}, "Fermi_surface": {"r²SCAN": {"rho_lambda_1e-16_ohm_m2": 9.45, "mean_speed_1e5_m_s": 6.4, "ballistic_conductance_1e15_S_m2": {"(001)": 0.811, "(110)": 0.78, "(111)": 0.789}}, "PBEsol": {"rho_lambda_1e-16_ohm_m2": 9.3, "mean_speed_1e5_m_s": 6.08, "ballistic_conductance_1e15_S_m2": {"(001)": 0.822, "(110)": 0.793, "(111)": 0.801}}, "LAK": {"rho_lambda_1e-16_ohm_m2": 9.53, "mean_speed_1e5_m_s": 6.45, "ballistic_conductance_1e15_S_m2": {"(001)": 0.805, "(110)": 0.772, "(111)": 0.781}}, "HSE06": {"rho_lambda_1e-16_ohm_m2": 10.7, "mean_speed_1e5_m_s": 7.69, "ballistic_conductance_1e15_S_m2": {"(001)": 0.714, "(110)": 0.692, "(111)": 0.697}}, "r²SCAN with spin–orbit coupling": {"rho_lambda_1e-16_ohm_m2": 9.53, "mean_speed_1e5_m_s": 6.35, "ballistic_conductance_1e15_S_m2": {"(001)": 0.804, "(110)": 0.773, "(111)": 0.783}}}, "at_0_K": {"Hall_coefficient_1e-10_m3_C": {"r²SCAN": {"equal_mean_free_paths": 0.958, "equal_relaxation_times": 2.8}}, "largest_change_of_a_component_with_finer_meshes_and_sheets_in_r²SCAN": {"equal_mean_free_paths": {"1e-10_m3_C": 0.001, "percent_of_the_largest_component": 0.1}, "equal_relaxation_times": {"1e-10_m3_C": 0.006, "percent_of_the_largest_component": 0.2}}}, "copper_calculated_likewise": {"Hall_coefficient_at_295_K_1e-10_m3_C": {"with_the_phonons'_scattering": {"r²SCAN": -0.399, "PBEsol": -0.389, "RPBE": -0.477}, "equal_mean_free_paths": {"r²SCAN": -0.357, "PBEsol": -0.358, "LAK": -0.35, "HSE06": -0.375}, "equal_relaxation_times": {"r²SCAN": -0.452, "PBEsol": -0.453, "LAK": -0.444, "HSE06": -0.472}}, "transverse_magnetoresistance_at_100_T_nm_percent": {"r²SCAN": 0.027, "PBEsol": 0.027, "LAK": 0.027, "HSE06": 0.028}}, "structure_in_r²SCAN": {"conventional_cell": {"lengths_A": [3.8667, 3.8667, 3.8667], "angles_deg": [90.0, 90.0, 90.0]}, "primitive_vectors_A": [[3.8667, 0.0, 0.0], [0.0, 3.8667, 0.0], [0.0, 0.0, 3.8667]], "fractional_sites": [["Nb", 0.0, 0.0, 0.0], ["Rh", 0.0, 0.5, 0.5], ["Rh", 0.5, 0.0, 0.5], ["Rh", 0.5, 0.5, 0.0]]}, "notes_on_the_results": {"doubts": ["In HSE06 the program warned of a possible lower state, with a gap or unpaired spins, though true metals can get that warning too. None was searched for.", "In r²SCAN its bands' parts of the mean Hall coefficient for equal paths nearly cancel, so unequal scattering could change even its sign."]}, "run_times": ["r²SCAN relaxation of the crystal, with a search for lower electronic states, in our DFT code (4 atoms): 76 s on 32 vCPUs (Intel Xeon).", "r²SCAN Fermi sheets at 295 K, with their orbits in a magnetic field, in our DFT code (4 atoms): 61 s on 16 vCPUs (Intel Xeon).", "r²SCAN Fermi sheets at 0 K, with their orbits in a magnetic field, in our DFT code, 2 runs (4 atoms): 9 s each on 16 vCPUs (AMD EPYC 9755, AMD EPYC 9R45).", "PBEsol Fermi sheets at 295 K, with their orbits in a magnetic field, in our DFT code (4 atoms): 20 s on 16 vCPUs (AMD EPYC).", "LAK Fermi sheets at 295 K, with their orbits in a magnetic field, in our DFT code (4 atoms): 29 s on 16 vCPUs (AMD EPYC).", "HSE06 Fermi sheets at 295 K, with their orbits in a magnetic field, in our DFT code (4 atoms): 22 s on 16 vCPUs (AMD EPYC).", "r²SCAN with spin–orbit coupling Fermi sheets at 295 K, with their orbits in a magnetic field, in our DFT code (4 atoms): 32 s on 16 vCPUs (AMD EPYC).", "r²SCAN phonons and their Hall coefficient, in our DFT code (4 atoms): 682 s on 32 vCPUs (Intel Xeon).", "PBEsol relaxation of the crystal, with a search for lower electronic states, in our DFT code (4 atoms): 18 s on 32 vCPUs (Intel Xeon).", "PBEsol phonons and their Hall coefficient, in our DFT code (4 atoms): 411 s on 32 vCPUs (AMD EPYC 9755).", "RPBE relaxation of the crystal, with a search for lower electronic states, in our DFT code (4 atoms): 45 s on 32 vCPUs (Intel Xeon).", "RPBE phonons and their Hall coefficient, in our DFT code (4 atoms): 241 s on 32 vCPUs (Intel Xeon)."]}